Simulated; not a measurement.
{"material": "Al₀.₆₂₅Ga₀.₃₇₅N/AlN on AlN(0001)", "family": "junctions of wurtzite nitrides and oxides", "design": {"substrate": "AlN", "face": "0001", "first": "Al0.625Ga0.375N", "second": "AlN"}, "junction": "Al₀.₆₂₅Ga₀.₃₇₅N/AlN on AlN(0001)", "substrate": "AlN", "face": "0001", "method": "VASP 6.6.1, with our DFT code for larger cells. Each layer is strained to the substrate's lattice and relaxed in r²SCAN+rVV10. Its band edges are HSE06's, plus the shift that spin–orbit coupling gives the valence edge in r²SCAN. A superlattice of the two, relaxed in r²SCAN, lines them up. An alloy's conduction edge is the centre of its lowest unfolded valley. For the first layer, our DFT code then relaxed the small cell and several random ones of 256 atoms in r²SCAN+rVV10, under the same strain, and calculated their levels in HSE06. The random cells' mean edges take the place of the small cell's. They are lined up with that cell by the mean potential at their atoms. The two programs' energies are matched at the small cell's highest filled and lowest empty levels, and our DFT code's unfolded weights are scaled to match VASP's in the small cell. The superlattice, the spin–orbit shift and the structures that are shown are the small cell's.", "check_against_measurements": {"summary": "Against ten measured wurtzite junctions, all with GaN or ZnO as one side, changes in the barrier for holes were worse than predicting none. That comes from ScAlN on GaN, which missed a second-hand value (Jin et al., 2020, as quoted by Lonergan et al., 2026) by 0.79 eV. Our DFT code gives the same barrier within 0.01, and the cause is unchecked. Scandium was left out of these rules after that was seen. The other nine missed by 0.07 on average, where their measured barriers average only 0.11 and none is over 0.25, so they miss the bar too. Of four barriers for electrons, two came out at about half the measured value, and one at over twice it. Larger barriers are unchecked, and the gaps weren't scored.", "properties": {"barrier for electrons": {"bar": "missed, with only four measured junctions against the six needed, which were 0.18 eV off on barriers that average 0.33", "least_change_taken_as_resolved": "0.35 eV"}, "barrier for holes": {"bar": "missed, with an error in a change of 0.25 eV, or 0.09 without one junction with scandium, where predicting no change has 0.17 and the bar is half of that", "least_change_taken_as_resolved": "0.35 eV"}}, "failed": {"barrier for holes, counting one junction with scandium, which was then left out of the family": "an error in a change of 0.25 eV, against a bar of 0.09 and 0.17 for predicting no change"}}, "limits": "The atoms are at rest and the interfaces abrupt. Each layer is taken as coherent and uniform, whether or not it could be grown so. This method's gaps are mostly too small, by up to about 0.3 eV in cubic III–V compounds, 0.5 in cubic II–VI ones and 0.9 in ZnO, so it can close a narrow gap that is really open. On this polar face the layers' polarisation gives them fields. The barriers are the steps at the interfaces, without those. The random cells' standard errors are only from the scatter between them, and their edges aren't known to have converged with their size. The line-up is the mean over two cuts of the alloy's cell, of which the first is shown. The check against measurements was made without the larger cells, so it doesn't test that step.", "definition": "A barrier is the step in energy that a carrier meets in passing from the first layer into the second, as the mean of the superlattice's two interfaces. For electrons it is the second layer's conduction edge less the first's, and for holes the first layer's valence edge less the second's.", "barriers_eV": {"HSE06": {"electrons": 0.64, "holes": 0.233}, "HSE06 with spin–orbit coupling": {"electrons": 0.64, "holes": 0.233}}, "alignment_as_calculated": "of type I, with both carriers in the first layer, though its smaller barrier is near enough to zero for the method's error to change the type", "fields_along_0001_in_the_superlattices_layers_MV_per_cm": [-2.6, 2.7], "first_layer": {"material": "Al0.625Ga0.375N", "cell": "one special quasirandom structure of 32 atoms, and 6 random cells of 256 for its edges", "unstrained_a_by_Vegards_law_A": 3.132, "mean_strain_in_plane_percent": -0.96, "strain_along_growth_axis_percent": 0.65, "mean_tensile_stress_in_plane_GPa": -4.4, "mean_bond_lengths_A": {"Al–N": 1.884, "Ga–N": 1.933}, "band_gap_eV": {"HSE06": 4.763, "HSE06 with spin–orbit coupling": 4.763}, "standard_errors_of_the_random_cells_mean_eV": {"valence_edge": 0.011, "conduction_edge": 0.001, "gap": 0.012}, "small_cells_HSE06_valleys_above_its_own_conduction_edge_eV": {"Γ": [0.0], "U": [1.19, 1.21, 1.19], "K": [1.5], "M": [2.11, 2.19, 2.11]}, "small_cells_r2SCAN_splitting_of_top_two_valence_bands_by_strain_and_its_low_symmetry_eV": 0.086, "small_cells_own_highest_level_above_the_valence_edge_eV": 0.067, "structure_before_relaxing": {"cell_A": [[6.204, 0.0, 0.0], [-3.102, 5.373, 0.0], [0.0, 0.0, 10.156]], "symbols": ["Al", "N", "Al", "N", "Al", "N", "Ga", "N", "Al", "N", "Ga", "N", "Ga", "N", "Al", "N", "Al", "N", "Al", "N", "Al", "N", "Ga", "N", "Al", "N", "Ga", "N", "Ga", "N", "Al", "N"], "positions_A": [[-0.0, 1.791, 1.27], [-0.0, 1.791, 3.174], [1.551, 0.895, 3.809], [1.551, 0.895, 0.635], [-0.0, 1.791, 6.348], [-0.0, 1.791, 8.252], [1.551, 0.895, 8.887], [1.551, 0.895, 5.713], [-1.551, 4.477, 1.27], [-1.551, 4.477, 3.174], [-0.0, 3.582, 3.809], [-0.0, 3.582, 0.635], [-1.551, 4.477, 6.348], [-1.551, 4.477, 8.252], [-0.0, 3.582, 8.887], [-0.0, 3.582, 5.713], [3.102, 1.791, 1.27], [3.102, 1.791, 3.174], [4.653, 0.895, 3.809], [4.653, 0.895, 0.635], [3.102, 1.791, 6.348], [3.102, 1.791, 8.252], [4.653, 0.895, 8.887], [4.653, 0.895, 5.713], [1.551, 4.477, 1.27], [1.551, 4.477, 3.174], [3.102, 3.582, 3.809], [3.102, 3.582, 0.635], [1.551, 4.477, 6.348], [1.551, 4.477, 8.252], [3.102, 3.582, 8.887], [3.102, 3.582, 5.713]]}, "structure_after_relaxing": {"cell_A": [[6.204, 0.0, 0.0], [-3.102, 5.373, 0.0], [0.0, 0.0, 10.164]], "symbols": ["Al", "N", "Al", "N", "Al", "N", "Ga", "N", "Al", "N", "Ga", "N", "Ga", "N", "Al", "N", "Al", "N", "Al", "N", "Al", "N", "Ga", "N", "Al", "N", "Ga", "N", "Ga", "N", "Al", "N"], "positions_A": [[0.0, 1.791, 1.277], [0.0, 1.751, 3.165], [1.551, 0.898, 3.792], [1.551, 0.901, 0.69], [-0.0, 1.784, 6.332], [-0.0, 1.829, 8.224], [1.551, 0.906, 8.906], [1.551, 0.931, 5.697], [-1.551, 4.474, 1.25], [-1.551, 4.517, 3.137], [-0.0, 3.582, 3.792], [0.0, 3.573, 0.646], [-1.551, 4.483, 6.366], [-1.551, 4.441, 8.319], [0.0, 3.573, 8.91], [0.0, 3.547, 5.73], [3.102, 1.791, 1.277], [3.102, 1.751, 3.165], [4.653, 0.898, 3.792], [4.653, 0.901, 0.69], [3.102, 1.784, 6.332], [3.102, 1.829, 8.224], [4.653, 0.906, 8.906], [4.653, 0.931, 5.697], [1.551, 4.474, 1.25], [1.551, 4.517, 3.137], [3.102, 3.582, 3.792], [3.102, 3.573, 0.646], [1.551, 4.483, 6.366], [1.551, 4.441, 8.319], [3.102, 3.573, 8.91], [3.102, 3.547, 5.73]]}}, "second_layer": {"material": "AlN", "cell": "four atoms", "unstrained_a_by_Vegards_law_A": 3.102, "mean_strain_in_plane_percent": 0.0, "strain_along_growth_axis_percent": 0.0, "mean_tensile_stress_in_plane_GPa": 0.0, "mean_bond_lengths_A": {"Al–N": 1.888}, "band_gap_eV": {"HSE06": 5.637, "HSE06 with spin–orbit coupling": 5.636}, "HSE06_valleys_above_conduction_edge_eV": {"Γ": [-0.0], "U": [0.67, 0.67, 0.67], "K": [0.71], "M": [1.55, 1.55, 1.55]}, "r2SCAN_splitting_of_top_two_valence_bands_eV": 0.223, "structure_before_relaxing": {"cell_A": [[3.102, 0.0, 0.0], [-1.551, 2.686, 0.0], [0.0, 0.0, 4.97]], "symbols": ["Al", "N", "Al", "N"], "positions_A": [[-0.0, 1.791, 1.242], [-0.0, 1.791, 3.106], [1.551, 0.895, 3.728], [1.551, 0.895, 0.621]]}, "structure_after_relaxing": {"cell_A": [[3.102, 0.0, 0.0], [-1.551, 2.686, 0.0], [0.0, 0.0, 4.97]], "symbols": ["Al", "N", "Al", "N"], "positions_A": [[0.0, 1.791, 1.226], [-0.0, 1.791, 3.123], [1.551, 0.895, 3.711], [1.551, 0.895, 0.638]]}}, "superlattice_before_relaxing": {"cell_A": [[6.204, 0.0, 0.0], [-3.102, 5.373, 0.0], [0.0, 0.0, 30.157]], "symbols": ["Al", "N", "Al", "N", "Al", "N", "Ga", "N", "Al", "N", "Ga", "N", "Ga", "N", "Al", "N", "Al", "N", "Al", "N", "Al", "N", "Ga", "N", "Al", "N", "Ga", "N", "Ga", "N", "Al", "N", "Al", "N", "Al", "N", "Al", "N", "Ga", "N", "Al", "N", "Al", "N", "Al", "N", "Ga", "N", "Al", "N", "Al", "N", "Al", "N", "Al", "N", "Al", "N", "Al", "N", "Al", "N", "Al", "N", "Al", "N", "Al", "N", "Al", "N", "Al", "N", "Al", "N", "Al", "N", "Al", "N", "Al", "N", "Al", "N", "Al", "N", "Al", "N", "Al", "N", "Al", "N", "Al", "N", "Al", "N", "Al", "N"], "positions_A": [[0.0, 1.791, 1.277], [0.0, 1.751, 3.165], [1.551, 0.898, 3.792], [1.551, 0.901, 0.69], [0.0, 1.784, 6.332], [0.0, 1.829, 8.224], [1.551, 0.906, 8.906], [1.551, 0.931, 5.697], [-1.551, 4.474, 1.25], [-1.551, 4.517, 3.137], [-0.0, 3.582, 3.792], [0.0, 3.573, 0.646], [-1.551, 4.483, 6.366], [-1.551, 4.441, 8.319], [0.0, 3.573, 8.91], [0.0, 3.547, 5.73], [3.102, 1.791, 1.277], [3.102, 1.751, 3.165], [4.653, 0.898, 3.792], [4.653, 0.901, 0.69], [3.102, 1.784, 6.332], [3.102, 1.829, 8.224], [4.653, 0.906, 8.906], [4.653, 0.931, 5.697], [1.551, 4.474, 1.25], [1.551, 4.517, 3.137], [3.102, 3.582, 3.792], [3.102, 3.573, 0.646], [1.551, 4.483, 6.366], [1.551, 4.441, 8.319], [3.102, 3.573, 8.91], [3.102, 3.547, 5.73], [0.0, 1.791, 11.441], [0.0, 1.751, 13.329], [1.551, 0.898, 13.956], [1.551, 0.901, 10.854], [-1.551, 4.474, 11.414], [-1.551, 4.517, 13.301], [-0.0, 3.582, 13.956], [0.0, 3.573, 10.81], [3.102, 1.791, 11.441], [3.102, 1.751, 13.329], [4.653, 0.898, 13.956], [4.653, 0.901, 10.854], [1.551, 4.474, 11.414], [1.551, 4.517, 13.301], [3.102, 3.582, 13.956], [3.102, 3.573, 10.81], [-0.0, 1.791, 16.472], [-0.0, 1.791, 18.369], [1.551, 0.895, 18.957], [1.551, 0.895, 15.884], [-0.0, 1.791, 21.442], [-0.0, 1.791, 23.339], [1.551, 0.895, 23.927], [1.551, 0.895, 20.854], [-0.0, 1.791, 26.412], [-0.0, 1.791, 28.309], [1.551, 0.895, 28.897], [1.551, 0.895, 25.824], [-1.551, 4.477, 16.472], [-1.551, 4.477, 18.369], [-0.0, 3.582, 18.957], [-0.0, 3.582, 15.884], [-1.551, 4.477, 21.442], [-1.551, 4.477, 23.339], [-0.0, 3.582, 23.927], [-0.0, 3.582, 20.854], [-1.551, 4.477, 26.412], [-1.551, 4.477, 28.309], [-0.0, 3.582, 28.897], [-0.0, 3.582, 25.824], [3.102, 1.791, 16.472], [3.102, 1.791, 18.369], [4.653, 0.895, 18.957], [4.653, 0.895, 15.884], [3.102, 1.791, 21.442], [3.102, 1.791, 23.339], [4.653, 0.895, 23.927], [4.653, 0.895, 20.854], [3.102, 1.791, 26.412], [3.102, 1.791, 28.309], [4.653, 0.895, 28.897], [4.653, 0.895, 25.824], [1.551, 4.477, 16.472], [1.551, 4.477, 18.369], [3.102, 3.582, 18.957], [3.102, 3.582, 15.884], [1.551, 4.477, 21.442], [1.551, 4.477, 23.339], [3.102, 3.582, 23.927], [3.102, 3.582, 20.854], [1.551, 4.477, 26.412], [1.551, 4.477, 28.309], [3.102, 3.582, 28.897], [3.102, 3.582, 25.824]]}, "superlattice_after_relaxing": {"cell_A": [[6.204, 0.0, 0.0], [-3.102, 5.373, 0.0], [0.0, 0.0, 30.157]], "symbols": ["Al", "N", "Al", "N", "Al", "N", "Ga", "N", "Al", "N", "Ga", "N", "Ga", "N", "Al", "N", "Al", "N", "Al", "N", "Al", "N", "Ga", "N", "Al", "N", "Ga", "N", "Ga", "N", "Al", "N", "Al", "N", "Al", "N", "Al", "N", "Ga", "N", "Al", "N", "Al", "N", "Al", "N", "Ga", "N", "Al", "N", "Al", "N", "Al", "N", "Al", "N", "Al", "N", "Al", "N", "Al", "N", "Al", "N", "Al", "N", "Al", "N", "Al", "N", "Al", "N", "Al", "N", "Al", "N", "Al", "N", "Al", "N", "Al", "N", "Al", "N", "Al", "N", "Al", "N", "Al", "N", "Al", "N", "Al", "N", "Al", "N"], "positions_A": [[0.0, 1.786, 1.252], [0.0, 1.75, 3.151], [1.551, 0.901, 3.78], [1.551, 0.898, 0.649], [0.0, 1.786, 6.322], [0.0, 1.829, 8.22], [1.551, 0.906, 8.898], [1.551, 0.934, 5.691], [-1.551, 4.483, 1.246], [-1.551, 4.522, 3.136], [-0.0, 3.582, 3.776], [0.0, 3.58, 0.66], [-1.551, 4.484, 6.354], [-1.551, 4.441, 8.316], [0.0, 3.573, 8.901], [0.0, 3.548, 5.724], [3.102, 1.786, 1.252], [3.102, 1.75, 3.151], [4.653, 0.901, 3.78], [4.653, 0.898, 0.649], [3.102, 1.786, 6.322], [3.102, 1.829, 8.22], [4.653, 0.906, 8.898], [4.653, 0.934, 5.691], [1.551, 4.483, 1.246], [1.551, 4.522, 3.136], [3.102, 3.582, 3.776], [3.102, 3.58, 0.66], [1.551, 4.484, 6.354], [1.551, 4.441, 8.316], [3.102, 3.573, 8.901], [3.102, 3.548, 5.724], [-0.0, 1.792, 11.435], [-0.0, 1.753, 13.331], [1.551, 0.894, 13.945], [1.551, 0.901, 10.855], [-1.551, 4.472, 11.405], [-1.551, 4.513, 13.298], [-0.0, 3.583, 13.958], [-0.0, 3.572, 10.807], [3.102, 1.792, 11.435], [3.102, 1.753, 13.331], [4.653, 0.894, 13.945], [4.653, 0.901, 10.855], [1.551, 4.472, 11.405], [1.551, 4.513, 13.298], [3.102, 3.583, 13.958], [3.102, 3.572, 10.807], [-0.0, 1.782, 16.465], [0.0, 1.786, 18.362], [1.551, 0.895, 18.965], [1.551, 0.893, 15.851], [-0.0, 1.79, 21.453], [0.0, 1.791, 23.346], [1.551, 0.895, 23.94], [1.551, 0.896, 20.858], [-0.0, 1.791, 26.428], [0.0, 1.792, 28.321], [1.551, 0.897, 28.914], [1.551, 0.895, 25.834], [-1.551, 4.484, 16.48], [-1.551, 4.48, 18.371], [-0.0, 3.58, 18.959], [-0.0, 3.582, 15.914], [-1.551, 4.476, 21.45], [-1.551, 4.477, 23.344], [0.0, 3.582, 23.94], [-0.0, 3.58, 20.854], [-1.551, 4.477, 26.43], [-1.551, 4.477, 28.325], [0.0, 3.581, 28.921], [-0.0, 3.582, 25.834], [3.102, 1.782, 16.465], [3.102, 1.786, 18.362], [4.653, 0.895, 18.965], [4.653, 0.893, 15.851], [3.102, 1.79, 21.453], [3.102, 1.791, 23.346], [4.653, 0.895, 23.94], [4.653, 0.896, 20.858], [3.102, 1.791, 26.428], [3.102, 1.792, 28.321], [4.653, 0.897, 28.914], [4.653, 0.895, 25.834], [1.551, 4.484, 16.48], [1.551, 4.48, 18.371], [3.102, 3.58, 18.959], [3.102, 3.582, 15.914], [1.551, 4.476, 21.45], [1.551, 4.477, 23.344], [3.102, 3.582, 23.94], [3.102, 3.58, 20.854], [1.551, 4.477, 26.43], [1.551, 4.477, 28.325], [3.102, 3.581, 28.921], [3.102, 3.582, 25.834]]}, "run_times": ["r²SCAN+rVV10 relaxation of the 32-atom cell in our DFT code (32 atoms): 15 s on 16 vCPUs (AMD EPYC).", "HSE06 levels of the 32-atom cell in our DFT code (32 atoms): 31 s on 16 vCPUs (AMD EPYC).", "r²SCAN+rVV10 relaxation of a random cell of 256 atoms in our DFT code, 6 runs (256 atoms): 88 to 141 s each on 32 vCPUs (AMD EPYC, Intel Xeon).", "HSE06 levels of a random cell of 256 atoms in our DFT code, 6 runs (256 atoms): 11 to 16 s each on one H200."]}